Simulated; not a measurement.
{"formula": "CaPbMgO4", "space_group": "Imma", "property": "effective masses", "method": {"name": "r²SCAN without spin–orbit coupling or phonons, as the bare bands' conductivity masses, averaged over each edge's carriers at 300 K", "program": "The DFT code and BoltzTraP2 26.3.1", "known_error": "In our tests against HSE06 with spin–orbit coupling, r²SCAN's mean masses were 8% off for the electrons of 12 semiconductors and 13% off for the holes of nine, which were mostly too light."}, "notes": ["A carrier's mass is the harmonic mean over directions.", "The distance to the next band is the least at one k-point, among the states within 0.1 eV of the edge.", "The remaining notes are on the crystal's structure and ground state.", "The gap in r²SCAN is typically 20 to 30% too narrow, by our tests."], "structure": {"cell": {"a": 6.483, "b": 6.674, "c": 8.992}, "sites": [["Ca", "4e", 0, 0.25, 0.6352], ["Pb", "4a", 0, 0, 0], ["Mg", "4c", 0.25, 0.25, 0.25], ["O", "8h", 0, 0.0354, 0.2351], ["O", "8i", 0.2264, 0.25, 0.0123]], "relaxed_in": "r²SCAN", "starting_structure": "a calculated one from the Alexandria database"}, "values": {"electron_mass_mₑ": 0.38, "electron_masses_by_direction_mₑ": {"along b": 0.32, "along c": 0.36, "along a": 0.48}, "electron_density_of_states_mass_mₑ": 0.37, "effective_density_of_conduction_states_at_300_K_per_cm3": 5.7e+18, "conduction_bottom_at": "Γ", "distance_to_the_next_conduction_band_eV": 1.69, "hole_mass_mₑ": 2.9, "hole_masses_by_direction_mₑ": {"along c": 1.8, "along b": 3.4, "along a": 4.9}, "hole_density_of_states_mass_mₑ": 2.8, "effective_density_of_valence_states_at_300_K_per_cm3": 1.2e+20, "valence_top_at": "Γ", "distance_to_the_next_valence_band_eV": 0.22}, "ground_state": {"method": "r²SCAN", "program": "dft", "energy_above_hull_meV_per_atom": 65, "magnetic_order": "none"}, "run_times": {"this_property": ["r²SCAN single point with band energies, 3 runs (14 atoms, 48 k-points): from 7 s (bands at 14 k-points) to 25 s (bands at 54 k-points) on 4 vCPUs (Intel Xeon), summing to 46 s.", "r²SCAN single point with band energies, 3 runs (14 atoms, 48 k-points): from 7 s to 27 s (both of those: bands at 320 k-points) on 16 vCPUs (Intel Xeon), summing to 54 s.", "BoltzTraP2, band interpolation and Boltzmann transport (14 atoms, 6 bands, 342 irreducible k-points): 21 s on 4 vCPUs (AMD EPYC).", "Together these used 19 vCPU-minutes."]}}